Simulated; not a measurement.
{"formula": "Ba2Pd4AuSn3", "space_group": "P-4m2", "property": "Mössbauer parameters", "of": {"nucleus": "197Au"}, "method": {"name": "r²SCAN", "program": "dft", "known_error": "Those of linear gold(I) were 11 to 38% too small, and those of square-planar gold(III) up to 1.9 mm/s off, most of all where the measured one is near zero."}, "notes": ["Spin–orbit coupling is left out, which can move the gradients at and beside Au and Sn. In our tests it moved some heavy elements' by next to nothing, and Bi's in Bi₂Se₃ by over half.", "The line was fitted to shifts from −1.47 to +2.45 mm/s, so one outside that range may be further off."], "structure": {"cell": {"a": 4.769, "c": 10.609}, "sites": [["Ba", "2g", 0, 0.5, 0.2545], ["Pd", "1a", 0, 0, 0], ["Pd", "1b", 0.5, 0.5, 0], ["Pd", "2g", 0, 0.5, 0.6317], ["Au", "1c", 0.5, 0.5, 0.5], ["Sn", "1d", 0, 0, 0.5], ["Sn", "2g", 0, 0.5, 0.885]], "relaxed_in": "r²SCAN", "starting_structure": "a calculated one from the Alexandria database"}, "values": {"sites": {"Au": {"isomer_shift_mm_per_s": null, "quadrupole_splitting_mm_per_s": 1.39, "Vzz_1e21_V_per_m2": 13.2, "asymmetry": 0, "Vzz_axis": "along c"}}}, "ground_state": {"method": "r²SCAN", "program": "dft", "energy_above_hull_meV_per_atom": 37, "magnetic_order": "none"}, "notes_on_the_results": {"notes": ["The parameters are for atoms at rest. Velocities are for the γ ray of 77.3 keV. The splitting has the sign of eQVzz, for the ground level's tabulated quadrupole moment Q of +547 mb (Stone, IAEA, INDC(NDS)-0833, 2021).", "At Au the isomer shift comes out as +3.04 mm/s.", "By Löwdin's projections in the DFT code, Au's d orbitals hold 9.73 electrons, and dxy + dx²−y² − (dxz + dyz)/2 − dz² is −0.02, with z along the axis of Vzz. These counts move charge from anions to cations, so they compare only between sites with like neighbours, and to about 0.03 electron. A positive imbalance makes Vzz more positive, but uneven p orbitals, which aren't counted, often outweigh it.", "The isomer shift is against a source in Pt, from the density at the nucleus by a straight line that is fitted to the measured shifts of 12 sites. It misses those by nearly a fifth of their range, so the shift isn't given as a value."]}, "run_times": {"this_property": ["r²SCAN single point with electric field gradients (10 atoms, 1,620 k-points): 93 s on 4 vCPUs (Intel Xeon).", "r²SCAN single point with electric field gradients on a coarser k-mesh as a check (10 atoms, 768 k-points): 92 s on 4 vCPUs (Intel Xeon).", "r²SCAN single point (10 atoms, 384 k-points): 56 s on 4 vCPUs (AMD EPYC).", "Together these used 16 vCPU-minutes."]}}